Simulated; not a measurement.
{"formula": "Al2TiI4Br4", "space_group": "C2/m", "property": "orbital make-up of the electronic states", "method": {"name": "r²SCAN+U+rVV10 (U = 1.4 eV on Ti), with Löwdin's projections of the states", "program": "our DFT code", "known_error": "In our tests on eleven compounds of Cr to Ni, VASP's U, which acts on other orbitals than our DFT code's, gave the d states 1 to 9 points more of the valence edge, in one made the lowest empty state another band's, and moved the d states' centre up by up to 0.4 eV and the anion's p down by up to 0.6 in the five where those were compared, while another choice of orbitals often changes a share by 10 to 60% of itself."}, "notes": ["Our DFT code projects the states on free atoms' orbitals, made orthogonal by Löwdin's method, and our own script averages over energy, so counts and shares are approximate.", "A shell's centre is the mean energy of the middle 80% of its filled states, over all its element's atoms, and its marks are the means around their 10% and 90% points. Its count includes its share of the bonds, so a formally empty shell has one too.", "Energies are from the valence-band top, and states are counted down to −17 eV. A shell may have gaps between its marks, so its centre is a mean and needn't be a level. Weight in a distant band can pull a mark far out, and the centre too.", "The U lowers the filled states of the shell that it acts on and raises the empty ones, so these figures depend on its size.", "The shares of the highest filled and the lowest empty state are means over any states that are degenerate with them. Those within 0.3 eV can differ, since a flatter band nearby can outweigh that state.", "The rest of the states lies in shells that aren't named, such as most elements' outer s, or in no orbital, as between the atoms. Most metals' empty p shells aren't projected on, so their neighbours' counts and shares take in part of that weight.", "These states are calculated without spin–orbit coupling, which would split Br 4p and I 5p.", "The remaining notes are on the crystal's structure and ground state.", "In our tests on five chlorides and bromides, the gap in r²SCAN with a U was up to 1.5 eV too narrow.", "r²SCAN+U+rVV10 can choose the wrong magnetic order, or give one to a crystal that really has none."], "caution": "The crystal's structure or ground state is in some doubt; see the notes after the results.", "structure": {"cell": {"a": 13.918, "b": 8.37, "c": 6.637, "beta": 96.73}, "sites": [["Al", "4i", 0.1799, 0, 0.6276], ["Ti", "2a", 0, 0, 0], ["I", "8j", 0.0943, 0.2394, 0.7681], ["Br", "4i", 0.1645, 0, 0.2713], ["Br", "4i", 0.3418, 0, 0.7243]], "relaxed_in": "r²SCAN+U+rVV10 (U = 1.4 eV on Ti)", "starting_structure": "a calculated one from the Open Quantum Materials Database"}, "values": {"filled_shells": {"Al 3p": {"electrons_per_atom": 1.6, "centre_eV": null, "lower_mark_eV": null, "upper_mark_eV": -3.0}, "Ti 3d": {"electrons_per_atom": 2.7, "centre_eV": -0.9, "lower_mark_eV": -3.9, "upper_mark_eV": 0.0}, "I 5p": {"electrons_per_atom": 5.2, "centre_eV": -2.59, "lower_mark_eV": -4.4, "upper_mark_eV": -1.4}, "Br 4p": {"electrons_per_atom": 5.4, "centre_eV": -3.02, "lower_mark_eV": -5.1, "upper_mark_eV": -1.7}}, "shares_within_0.3_eV_of_the_valence_band_top_percent": {"Ti 3d": 84, "I 5p": 10, "Br 4p": 3, "the rest": 2}, "shares_within_0.3_eV_of_the_conduction_band_bottom_percent": {"Ti 3d": 92, "I 5p": 3, "Br 4p": 2, "Al 3p": 1, "the rest": 2}, "shares_of_the_highest_filled_state_percent": {"Ti 3d": 79, "I 5p": 16, "Br 4p": 3, "Al 3p": 1, "the rest": 1}, "shares_of_the_lowest_empty_state_percent": {"Ti 3d": 91, "I 5p": 3, "Br 4p": 2, "Al 3p": 1, "the rest": 3}}, "ground_state": {"method": "r²SCAN+U+rVV10", "program": "our DFT code", "energy_above_hull_meV_per_atom": 1, "magnetic_order": "antiferromagnetic"}, "notes_on_the_results": {"notes": ["Part of Al 3p lies far down, among the s bands, which pull its lower mark down to −15.2 eV, and can pull its centre too, which comes out at −7.00 eV, so neither is given as a value.", "The remaining notes are on the crystal's structure and ground state.", "The crystal's relaxation moved far from the starting structure.", "The electrons with a U may settle in several states, and this is the lowest that a search found in this cell."]}, "run_times": {"this_property": ["Our DFT code, r²SCAN+U+rVV10 single point with density of states (22 atoms, 36 k-points, 288-point k-mesh for the density of states, spin-polarised): 2.0 min on 16 vCPUs (AMD EPYC)."]}}